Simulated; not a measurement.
{"formula": "CaMg5P4", "space_group": "P-3m1", "property": "relaxed structure and formation energy", "method": {"name": "r²SCAN", "program": "dft", "known_error": "On compounds other than oxides and halides in our tests, it missed measured formation enthalpies by 0.06 eV per atom and volumes by 1.6% on average. Its competing phases and elements may have used any of our builds. Put on one zero, their energies agreed within 0.13 meV per atom in nine of ten, but about one magnetic run in fifty ended in another state."}, "notes": ["A learned potential took the relaxation's first steps, and DFT finished it. No distortion of lower symmetry was looked for, except any that an order of spins or orbitals brings, so the crystal may be unstable against one.", "The hull is built from a list of measured and predicted phases of these elements, in the same method. Most of those were relaxed by a learned potential and then loosely by DFT, which in a few left the potential's cell as it was.", "A label such as Mg1 counts that element's sites, in the structure's order.", "The formation energy is relative to fcc Ca, hcp Mg and black P (measured enthalpies usually start from red P or else from white P, which lies higher).", "Our list of phases has no other structure of this formula, so none was compared.", "The gap in r²SCAN is typically 20 to 30% too narrow, by our tests."], "values": {"formation_energy_eV_per_atom": -0.964, "energy_above_hull_meV_per_atom": 21, "cohesive_energy_eV_per_atom": 3.38, "band_gap_eV": 1.67, "gap_is_direct": false, "least_direct_gap_eV": 2.63, "density_g_per_cm3": 2.31, "volume_Å3_per_atom": 20.48, "magnetic_order": "none", "dimensions_of_bonding": 3, "is_polar": false, "nearest_neighbours_Å": {"Mg–P": 2.54, "Ca–P": 3.0}, "neighbours": {"Ca": "6 P at 3.00 Å [CaP₆ octahedron]", "Mg1": "6 P at 2.86 Å [MgP₆ octahedron, angles 86 to 94°]", "Mg2": "4 P (3 at 2.54 and 1 at 2.66 Å) [MgP₄ tetrahedron]", "Mg3": "4 P (3 at 2.54 and 1 at 2.66 Å) [MgP₄ tetrahedron]", "P1": "7 Mg (3 at 2.54, 1 at 2.66 and 3 at 2.86 Å)", "P2": "4 Mg (3 at 2.54 and 1 at 2.66 Å) and 3 Ca at 3.00 Å"}, "shortest_distances_of_other_pairs_Å": {"Mg–Mg": 3.07, "Ca–Mg": 3.52}, "lowest_mixture_of_other_formulas": [{"formula": "Mg3P2", "space_group": "Ia-3", "share_of_atoms": 0.5, "formation_energy_eV_per_atom": -0.824, "structure_is_from": "the Materials Project"}, {"formula": "CaMg2P2", "space_group": "P-3m1", "share_of_atoms": 0.5, "formation_energy_eV_per_atom": -1.145, "structure_is_by_analogy": true}], "energy_above_that_mixture_meV_per_atom": 21}, "structure": {"cell": {"a": 4.188, "c": 13.488}, "sites": [["Ca", "1a", 0, 0, 0], ["Mg", "1b", 0, 0, 0.5], ["Mg", "2d", "1/3", "2/3", 0.1894], ["Mg", "2d", "1/3", "2/3", 0.6709], ["P", "2d", "1/3", "2/3", 0.3864], ["P", "2d", "1/3", "2/3", 0.8684]], "relaxed_in": "r²SCAN", "before_relaxation": {"source": "a calculated one, made by putting other elements into a structure from the Materials Project or the Crystallography Open Database and relaxing it with the learned potential PET-OMat", "space_group": "P-3m1", "cell": {"a": 4.213, "c": 13.444}, "sites": [["Ca", "1a", 0, 0, 0], ["Mg", "1b", 0, 0, 0.5], ["Mg", "2d", "1/3", "2/3", 0.1889], ["Mg", "2d", "1/3", "2/3", 0.6705], ["P", "2d", "1/3", "2/3", 0.3875], ["P", "2d", "1/3", "2/3", 0.8689]]}}, "notes_on_the_results": {"notes": ["Through its 6 P, Ca shares edges with 6 Ca and 6 Mg, and corners with 12 Mg. Through its 6 P, Mg1 shares edges with 12 Mg, and corners with 12 Mg (Mg–P–Mg 122 to 165°). Through its 4 P, Mg2 shares edges with 3 Ca and 3 Mg, and corners with 3 Ca and 9 Mg (Mg–P–Mg 111 to 122°). Through its 4 P, Mg3 shares edges with 6 Mg, and corners with 3 Ca and 9 Mg (Mg–P–Mg 111 to 165°).", "No moments survive from a start with parallel spins.", "The band gap is indirect, from Γ to a point near k = (0.5, 0, 0.33). The least direct gap lies at L. Here k is in the reciprocal axes of the conventional cell."]}, "run_times": {"relaxation_and_ground_state": ["r²SCAN single point, 2 runs (10 atoms): 8 s (72 k-points, spin-polarised) and 9 s (225 k-points) on 4 vCPUs (AMD EPYC).", "r²SCAN relaxation (10 atoms, 72 k-points, 5 steps): 10 s on 4 vCPUs (AMD EPYC).", "r²SCAN single point with band energies, 4 runs (10 atoms, 72 k-points): from 6 s (bands at 15 k-points) to 11 s (bands at 60 k-points) on 4 vCPUs (AMD EPYC), summing to 34 s.", "Together these used 4.1 vCPU-minutes."]}}